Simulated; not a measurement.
{"material": "amorphous Ge₃₃Sb₂₆Te₃₀S₁₁", "family": "infrared chalcogenide glasses", "design": {"base": "Ge", "second": "Sb", "second_percent": 26, "third": "S", "third_percent": 11, "fourth": "Te", "fourth_percent": 30}, "nominal_atomic_percent": {"Ge": 33.0, "S": 11.0, "Sb": 26.0, "Te": 30.0}, "method": "One cell of this glass, which learned potentials quenched from the melt and DFT then relaxed. One cell's values scatter about the glass's. The melts were cooled under a load, which was chosen to bring six trial glasses near their measured densities. So fast a quench leaves more disorder than a real glass has, and the composition may really crystallise or unmix. VASP then calculated the cells in r²SCAN+rVV10 at one k-point, without spin. A cell counts as relaxed if no force is over 0.15 eV/Å. A learned potential proposes how the ions follow a strain or a field, and directions in which it slides are pinned. That can leave one cell's modulus a fifth too high. The moduli are Voigt's averages, an upper bound. Neighbours are counted within 0.4 Å of the sum of their covalent radii but not across four-membered rings, and their means are over the atoms. The mean bond length averages each kind of bond's median. The formation energy is from the elements' crystals and molecules, whose runs had their own cutoff and k-meshes, with no correction. The electrons' responses are plain r²SCAN's. The spectrum is of independent electrons on a finer mesh, with the empty bands raised by HSE06's shift. Tauc's line is fitted where α is 100,000 to 400,000 per cm. The index is at 1550 nm, from that spectrum alone. The index leaves out the defects' absorption, below the Tauc gap or under 0.25 eV in r²SCAN. A nearly gapless cell's index can be a fifth from the others'.", "check_against_measurements": {"summary": "Against measurements on chalcogenide films and glasses, this method's mean error, and its root-mean-square error in a change, were: density 3% low and 4% (32 cases, and 1 with no value); Young's modulus 14% low and 20% (32 cases); index 7% high and 11% (18 cases); dielectric constant κ 4% high and 24% (8 cases, and 2 with no value); Tauc gap 22% low and 29% (27 cases). Over amorphous materials of all sorts, they were 1% high and 2% for 50 bond lengths, and 1% high and 13% for 53 coordination numbers. Between like materials the Tauc gap did no better than predicting no change. There were too few cases to judge dielectric constant κ. No formation energy or thermal conductivity was compared.", "properties": {"density": {"bar": "met", "least_change_taken_as_resolved": "10%"}, "Young's modulus": {"bar": "missed, with an error in a change of 20%, against a bar of 13% and 44% for predicting no change", "least_change_taken_as_resolved": "22%"}, "refractive index": {"bar": "missed, with an error in a change of 11%, against a bar of 3.5% and 22% for predicting no change", "least_change_taken_as_resolved": "13%"}, "mean bond length": {"bar": "missed, with an error in a change of 2.7% among films, against a bar of 2% and 22% for predicting no change", "least_change_taken_as_resolved": "4%"}, "mean coordination number": {"bar": "missed, with an error in a change of 13% (15% among films), against a bar of 10% and 69% for predicting no change", "least_change_taken_as_resolved": "17%"}}, "failed": {"Tauc gap, between like materials": "an error in a change of 29%, against a bar of 9% and 24% for predicting no change"}}, "atoms_in_the_cell": {"Ge": 33, "S": 11, "Sb": 26, "Te": 30}, "density_g_per_cm3": 5.481, "youngs_modulus_gpa": 32.971, "mean_coordination": 3.02, "mean_bond_length_angstrom": 2.68, "formation_energy_ev_per_atom": 0.025, "refractive_index": 5.144, "tauc_gap_ev": 0.267, "bulk_modulus_gpa": 25.659, "shear_modulus_gpa": 12.821, "hse06_gap_between_levels_at_gamma_ev": 0.551, "failures": ["It gave no response to a field. Its gap in r²SCAN is under 0.25 eV, which is too narrow for a finite field."], "structure_from_the_learned_potential": {"cubic_cell_side_angstrom": 14.243, "positions_angstrom": {"Ge": [[9.049, 4.869, 7.663], [12.699, 1.422, 11.091], [11.578, 4.333, 0.006], [5.546, 1.233, 4.28], [8.674, 3.822, 3.23], [3.183, 6.956, 8.985], [7.526, 12.439, 6.167], [10.112, 10.233, 10.098], [9.169, 3.737, 13.861], [0.419, 5.06, 11.088], [5.388, 5.895, 13.045], [7.744, 4.381, 5.612], [3.979, 4.662, 8.945], [9.334, 2.7, 8.908], [2.982, 0.553, 12.785], [13.431, 3.351, 5.978], [13.76, 11.197, 3.668], [2.449, 12.986, 0.232], [0.689, 9.099, 6.689], [1.595, 12.103, 5.123], [9.775, 13.99, 11.552], [5.396, 3.678, 11.872], [7.523, 2.469, 12.496], [8.082, 1.236, 10.467], [12.549, 12.286, 0.146], [2.997, 0.832, 8.34], [4.974, 4.91, 3.341], [11.624, 11.063, 6.571], [12.169, 1.03, 4.705], [3.752, 2.938, 7.202], [4.468, 6.176, 1.145], [12.839, 4.701, 9.14], [9.857, 1.025, 7.142]], "S": [[6.331, 3.097, 2.919], [11.317, 0.716, 12.855], [9.386, 1.537, 5.041], [0.157, 3.285, 8.113], [4.935, 8.359, 1.523], [8.952, 13.299, 7.762], [12.041, 0.634, 7.019], [6.075, 4.676, 9.79], [4.908, 13.706, 11.995], [8.563, 10.422, 5.83], [11.236, 3.119, 10.142]], "Sb": [[8.456, 7.492, 7.721], [1.436, 3.079, 1.164], [4.619, 8.801, 7.734], [4.363, 10.108, 11.882], [1.923, 10.576, 13.407], [5.401, 0.621, 9.875], [7.788, 13.888, 3.856], [5.599, 12.353, 8.252], [6.973, 0.568, 0.064], [13.29, 11.353, 11.93], [2.623, 1.229, 3.185], [0.638, 6.879, 8.215], [7.573, 7.487, 12.749], [11.655, 7.089, 11.039], [11.078, 8.378, 8.443], [6.732, 8.035, 9.98], [3.513, 7.363, 11.651], [3.388, 12.068, 2.614], [10.048, 12.467, 1.439], [0.358, 0.354, 8.685], [2.602, 9.318, 1.726], [0.85, 7.25, 12.72], [2.969, 3.669, 4.704], [12.106, 6.332, 3.192], [7.65, 9.353, 3.752], [3.261, 10.854, 9.324]], "Te": [[0.683, 0.543, 5.218], [1.818, 6.005, 1.224], [2.661, 3.483, 10.922], [3.854, 13.515, 6.362], [0.783, 5.391, 4.996], [12.049, 6.875, 0.351], [6.283, 2.278, 6.717], [7.555, 10.747, 10.122], [0.144, 13.946, 1.171], [0.12, 8.785, 10.271], [9.248, 1.571, 1.465], [13.686, 3.303, 12.861], [6.218, 11.776, 2.347], [2.901, 9.203, 5.321], [9.493, 6.904, 4.329], [9.195, 5.531, 11.525], [5.895, 6.279, 5.396], [9.665, 9.677, 1.829], [11.521, 12.533, 4.197], [0.065, 11.641, 7.477], [11.533, 5.294, 6.725], [8.147, 5.596, 1.15], [4.072, 2.436, 0.369], [8.385, 12.464, 13.209], [12.837, 9.045, 5.043], [1.128, 13.16, 11.084], [10.66, 9.423, 12.511], [11.427, 12.547, 9.966], [13.472, 10.047, 1.304], [12.103, 3.55, 2.456]]}}, "structure_relaxed_by_dft": {"cubic_cell_side_angstrom": 14.345, "positions_angstrom": {"Ge": [[8.962, 4.966, 7.624], [12.96, 1.098, 11.139], [11.827, 3.908, 14.099], [5.614, 1.299, 4.519], [8.684, 3.785, 3.288], [3.295, 7.01, 9.109], [7.512, 12.606, 6.18], [10.253, 10.331, 10.337], [9.257, 3.657, 13.898], [0.546, 5.186, 10.868], [5.446, 5.868, 13.206], [8.258, 5.37, 5.233], [4.139, 4.695, 8.973], [9.196, 2.736, 8.902], [2.982, 0.581, 12.928], [13.028, 3.427, 5.797], [13.831, 11.298, 3.773], [2.487, 13.046, 0.257], [0.754, 9.162, 6.766], [1.66, 12.188, 5.257], [9.956, 14.203, 11.715], [5.366, 3.629, 12.015], [7.509, 2.422, 12.574], [8.085, 1.194, 10.533], [12.728, 12.298, 0.235], [3.132, 1.087, 8.158], [4.989, 4.97, 3.443], [11.792, 10.879, 6.65], [12.038, 0.873, 4.821], [4.081, 3.122, 7.052], [4.553, 6.218, 1.218], [12.73, 4.442, 9.252], [9.807, 0.997, 7.236]], "S": [[6.4, 3.181, 3.126], [11.604, 0.653, 13.046], [9.494, 1.619, 5.121], [0.138, 3.397, 7.732], [4.98, 8.469, 1.479], [9.031, 13.294, 7.767], [12.0, 0.548, 7.16], [6.129, 4.705, 10.028], [4.75, 13.722, 11.918], [8.443, 10.557, 5.866], [11.153, 2.95, 10.084]], "Sb": [[8.576, 7.656, 8.035], [1.381, 3.172, 1.128], [4.716, 8.95, 7.931], [4.422, 10.22, 12.11], [1.937, 10.615, 13.561], [5.336, 0.715, 9.901], [7.835, 14.129, 3.892], [5.61, 12.567, 8.326], [6.886, 0.429, 14.228], [13.518, 11.534, 12.077], [2.827, 1.689, 3.216], [0.733, 6.977, 8.394], [7.638, 7.534, 13.01], [11.715, 7.086, 11.408], [11.232, 8.424, 8.745], [6.842, 8.161, 10.262], [3.606, 7.431, 11.82], [3.47, 12.214, 2.669], [10.179, 12.578, 1.384], [0.443, 0.881, 8.06], [2.706, 9.476, 1.834], [0.877, 7.266, 12.768], [2.863, 4.056, 4.82], [11.668, 5.25, 3.057], [7.576, 9.476, 3.813], [3.371, 11.002, 9.508]], "Te": [[0.601, 0.499, 5.208], [1.896, 6.048, 1.257], [2.584, 3.383, 10.687], [3.911, 13.636, 6.335], [14.207, 5.412, 4.348], [12.366, 6.4, 0.539], [6.561, 2.384, 6.802], [7.705, 10.857, 10.16], [0.181, 14.008, 1.268], [0.253, 8.939, 10.386], [9.058, 1.411, 1.44], [13.97, 3.261, 12.605], [6.269, 12.022, 2.351], [3.057, 9.334, 5.53], [9.706, 7.505, 4.556], [9.245, 5.576, 11.701], [5.887, 6.516, 5.359], [9.591, 9.807, 1.784], [11.433, 12.429, 4.338], [0.04, 11.631, 7.553], [11.514, 5.427, 7.007], [8.414, 5.531, 1.214], [4.141, 2.529, 0.642], [8.61, 12.488, 13.274], [13.061, 8.977, 5.076], [0.885, 13.681, 11.386], [10.753, 9.426, 12.752], [11.545, 12.654, 10.107], [13.544, 10.063, 1.433], [12.393, 2.589, 1.975]]}}, "run_times": ["melt and quench on a learned NEP in LAMMPS, and an anneal on PET-MAD-S 1.6, 6 runs (100 atoms): 772 to 1,174 s each on 4 vCPUs (AMD EPYC, Intel Xeon).", "r²SCAN+rVV10 relaxation in VASP, 6 runs (100 atoms): 592 to 1,613 s each on 16 vCPUs (AMD EPYC, Intel Xeon).", "r²SCAN response to a field in VASP, 3 runs (100 atoms): 2,482 to 3,535 s each on 16 vCPUs (AMD EPYC, Intel Xeon).", "r²SCAN+rVV10 force constants in VASP, 3 runs (100 atoms): 724 to 955 s each on 16 vCPUs (AMD EPYC).", "r²SCAN+rVV10 elastic constants in VASP, 6 runs (100 atoms): 829 to 2,677 s each on 16 vCPUs (AMD EPYC, Intel Xeon).", "HSE06 levels in VASP, 4 runs (100 atoms): 147 to 237 s each on 16 vCPUs (AMD EPYC, Intel Xeon).", "r²SCAN optical spectrum in VASP, 4 runs (100 atoms): 493 to 784 s each on 16 vCPUs (AMD EPYC, Intel Xeon).", "r²SCAN response to a field in VASP, with no result: 102 s on 16 vCPUs (Intel Xeon)."]}